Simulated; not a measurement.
{"formula": "Ca2Ni3Ir", "space_group": "R-3m", "property": "orbital make-up of the electronic states", "method": {"name": "r²SCAN, with Löwdin's projections of the states", "program": "our DFT code", "known_error": "In our tests on 61 crystals, our DFT code and VASP agreed within 0.05 eV on a centre and 1 point on a share nine times in ten, but another choice of orbitals often changes a share by 10 to 60% of itself, and typically moves a centre by 0.1 eV, or by 0.3 for an early metal's d and 0.7 for a metal's p."}, "notes": ["Our DFT code projects the states on free atoms' orbitals, made orthogonal by Löwdin's method, and our own script averages over energy, so counts and shares are approximate.", "A shell's centre is the mean energy of the middle 80% of its filled states, over all its element's atoms, and its marks are the means around their 10% and 90% points. Its count includes its share of the bonds, so a formally empty shell has one too.", "Energies are from the Fermi level, and states are counted down to −12 eV. A shell may have gaps between its marks, so its centre is a mean and needn't be a level. Weight in a distant band can pull a mark far out, and the centre too.", "Densities of states are of both spins, and are converged to about 5%, except beside narrow peaks and in dips. Those at the Fermi level are averaged over about 0.1 eV, so beside a steep edge they take in its tail.", "The rest of the states lies in shells that aren't named, such as most elements' outer s, or in no orbital, as between the atoms. Most metals' empty p shells aren't projected on, so their neighbours' counts and shares take in part of that weight.", "The empty d shell of Ca is projected on for the shares, and not for the counts.", "The d shell of Ca is wide enough to take in part of the neighbours' states, so its weight at the Fermi level can be too high.", "These states are calculated without spin–orbit coupling, which would split Ir 5d."], "caution": "The crystal's structure or ground state is in some doubt; see the notes after the results.", "values": {"filled_shells": {"Ni 3d": {"electrons_per_atom": 8.9, "centre_eV": -1.66, "lower_mark_eV": -3.1, "upper_mark_eV": -0.6}, "Ir 5d": {"electrons_per_atom": 8.5, "centre_eV": -2.62, "lower_mark_eV": -4.0, "upper_mark_eV": -0.6}}, "states_at_the_fermi_level_per_eV_per_atom": 0.52, "mean_states_per_eV_per_atom_in_ranges_from_the_fermi_level": {"−1.5 to 0 eV": 1.71, "−0.3 to 0 eV": 0.76, "0 to 0.3 eV": 0.54, "0 to 1.5 eV": 0.52}, "shares_at_the_fermi_level_percent": {"Ni 3d": 67, "Ir 5d": 18, "Ca 3d": 6, "the rest": 9}, "states_at_the_fermi_level_per_eV_per_atom_of_its_element": {"Ca 3d": 0.098, "Ni 3d": 0.7, "Ir 5d": 0.56}}, "structure": {"cell": {"a": 5.077, "c": 12.621}, "sites": [["Ca", "6c", 0, 0, 0.3746], ["Ni", "9d", 0.5, 0, 0.5], ["Ir", "3a", 0, 0, 0]], "relaxed_in": "r²SCAN", "starting_structure": "a calculated one from the Alexandria database"}, "ground_state": {"method": "r²SCAN", "program": "our DFT code", "energy_above_hull_meV_per_atom": 0, "magnetic_order": "ferromagnetic", "kind_of_order_is_decided_in_this_method": false}, "notes_on_the_results": {"notes": ["Within 1.5 eV of the Fermi level the density of states, per eV and atom and averaged over about 0.1 eV, is highest (2.81) at −0.90 eV. It stays above half of that from −2.58 to −0.58 eV, which reaches beyond those 1.5 eV. Within 1.5 eV of the Fermi level it is lowest (0.28) at +0.90 eV.", "The remaining notes are on the crystal's structure and ground state.", "The magnetic order is undecided, since the lowest states are too close to rank with confidence. DFT often gives a metal weak moments that the real one lacks, so this one's may not be real."]}, "run_times": {"this_property": ["Our DFT code, r²SCAN single point with density of states, 2 runs (6 atoms, 9×9×9 k-mesh, 16×16×16 k-mesh for the density of states, spin-polarised): 33 to 35 s each on 16 vCPUs (AMD EPYC).", "Of these, the runs added for the analysis of the shells (methods run: r²SCAN) used 8.8 vCPU-minutes.", "Of these, the runs added for the analysis of the Fermi level (methods run: r²SCAN) used 9.3 vCPU-minutes.", "A calculation may also rest on runs that weren't added for it."]}}